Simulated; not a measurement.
{"formula": "YNiGe3", "space_group": "I4mm", "property": "relaxed structure and formation energy", "method": {"name": "r²SCAN", "program": "dft", "known_error": "On alloys and other crystals with few anions or none in our tests, it missed measured formation enthalpies by 0.05 eV per atom and volumes by 1.5% on average. Its competing phases and elements may have used any of our builds. Put on one zero, their energies agreed within 0.13 meV per atom in nine of ten, but about one magnetic run in fifty ended in another state."}, "notes": ["A learned potential took the relaxation's first steps, and DFT finished it. No distortion of lower symmetry was looked for, except any that an order of spins or orbitals brings, so the crystal may be unstable against one.", "The hull is built from a list of measured and predicted phases of these elements, in the same method. Most of those were relaxed by a learned potential and then loosely by DFT, which in a few left the potential's cell as it was.", "In our tests the cohesive energies of 22 transition metals missed by 0.4 eV per atom on average, and a compound carries its elements' errors in proportion.", "The states at the Fermi level are averaged over about 0.1 eV.", "A label such as Ge1 counts that element's sites, in the structure's order.", "The formation energy is relative to hcp Y (ferromagnetic in r²SCAN, unlike the real metal; the moments lower that metal by about 40 meV per Y atom), ferromagnetic fcc Ni and diamond Ge."], "values": {"formation_energy_eV_per_atom": -0.496, "energy_above_hull_meV_per_atom": 111, "cohesive_energy_eV_per_atom": 4.58, "band_gap_eV": 0.0, "states_at_fermi_level_per_eV_per_atom": 0.2, "unenhanced_sommerfeld_coefficient_mJ_per_K2_per_mol_of_atoms": 0.46, "density_g_per_cm3": 6.83, "volume_Å3_per_atom": 17.78, "magnetic_order": "none", "dimensions_of_bonding": 3, "is_polar": true, "nearest_neighbours_Å": {"Ni–Ge": 2.28, "Y–Ge": 3.13}, "neighbours": {"Y": "12 Ge (8 at 3.13 and 4 at 3.31 Å) and 5 Ni (1 at 3.18 and 4 at 3.44 Å)", "Ni": "5 Ge (1 at 2.28 and 4 at 2.35 Å) and 5 Y (1 at 3.18 and 4 at 3.44 Å)", "Ge1": "1 Ni at 2.28 Å, 4 Ge at 2.67 Å and 4 Y at 3.13 Å", "Ge2": "2 Ni at 2.35 Å (134° apart), 2 Ge at 2.67 Å and 4 Y (2 at 3.13 and 2 at 3.31 Å) [4 more Ge at 3.05 Å]"}, "lowest_mixture_of_other_formulas": [{"formula": "YNiGe2", "space_group": "Cmcm", "share_of_atoms": 0.8, "formation_energy_eV_per_atom": -0.745, "structure_is_from": "the Materials Project"}, {"formula": "Ge", "share_of_atoms": 0.2}], "energy_above_that_mixture_meV_per_atom": 100}, "measured": ["Measured on YNiGe3 (Cmmm): Sommerfeld coefficient 0.72 mJ/(K² mol of atoms) (from the heat capacity, on a single crystal).", "Measured on YNiGe3 (phase not stated): band gap 0 eV (a metal, no gap).", "Measured on YNiGe3 (Cmmm): band gap 0 eV (a metal, no gap)."], "structure": {"cell": {"a": 4.318, "c": 9.539}, "sites": [["Y", "2a", 0, 0, 0], ["Ni", "2a", 0, 0, 0.3336], ["Ge", "2a", 0, 0, 0.5725], ["Ge", "4b", 0, 0.5, 0.2369]], "relaxed_in": "r²SCAN", "before_relaxation": {"source": "a guess, made by putting other elements into another crystal's structure, and relaxing or resizing it with learned potentials", "space_group": "I4mm", "cell": {"a": 4.306, "c": 9.578}, "sites": [["Y", "2a", 0, 0, 0], ["Ni", "2a", 0, 0, 0.3337], ["Ge", "2a", 0, 0, 0.5718], ["Ge", "4b", 0, 0.5, 0.2375]]}}, "notes_on_the_results": {"notes": ["The crystal lies 111 meV per atom above another structure of this formula, one from the Materials Project in space group Cmmm. That structure has a formation energy of −0.607 eV per atom and 17.9 Å³ per atom, and is listed with 10 atoms in its primitive cell. On its own mesh of k-points, that structure's gap is zero in r²SCAN. The Materials Project or the COD lists a sample in that space group.", "The relaxed crystal is itself among the listed phases, one built by analogy with a form of LaNiGe₃.", "No lower state came from starting with parallel spins."]}, "run_times": {"relaxation_and_ground_state": ["The learned potential PET-OMat, first guess at the structure, which DFT may not use (5 atoms): 9 s on 4 vCPUs (Intel Xeon).", "r²SCAN single point, 5 runs (5 atoms): from 6 s to 9 s (both of those: 400 k-points, spin-polarised, light settings) on 4 vCPUs, summing to 38 s.", "r²SCAN relaxation, 2 runs (5 atoms, 5 steps): 8 s (400 k-points) and 18 s (972 k-points) on 4 vCPUs.", "r²SCAN single point with band energies (5 atoms, 512 k-points, bands at 210 k-points): 27 s on 4 vCPUs (AMD EPYC).", "Together these used 6.7 vCPU-minutes."]}}